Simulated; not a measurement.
{"formula": "Ti2TaGe2", "space_group": "P4/mbm", "property": "relaxed structure and formation energy", "method": {"name": "r²SCAN", "program": "dft", "known_error": "On alloys and other crystals with few anions or none in our tests, it missed measured formation enthalpies by 0.05 eV per atom and volumes by 1.5% on average. Its competing phases and elements may have used one too. Put on one zero, their energies agreed within 0.13 meV per atom in nine of ten, but about one magnetic run in fifty ended in another state."}, "notes": ["A learned potential took the relaxation's first steps, and DFT finished it. No distortion of lower symmetry was looked for, except any that an order of spins or orbitals brings, so the crystal may be unstable against one.", "The values with spin–orbit coupling rest on a further run, with no atom moved. All the others leave it out.", "The hull is built from a list of measured and predicted phases of these elements, in the same method. Most of those were relaxed by a learned potential and then loosely by DFT, which in a few left the potential's cell as it was.", "In our tests the cohesive energies of 22 transition metals missed by 0.4 eV per atom on average, and a compound carries its elements' errors in proportion.", "The states at the Fermi level are averaged over about 0.1 eV.", "The formation energy is relative to ω-Ti (lower in r²SCAN than its usual form), bcc Ta and diamond Ge.", "Our list of phases has no other structure of this formula, so none was compared."], "values": {"formation_energy_eV_per_atom": -0.648, "energy_above_hull_meV_per_atom": 0, "cohesive_energy_eV_per_atom": 5.66, "band_gap_eV": 0.0, "states_at_fermi_level_per_eV_per_atom": 0.43, "unenhanced_sommerfeld_coefficient_mJ_per_K2_per_mol_of_atoms": 1.02, "density_g_per_cm3": 8.75, "volume_Å3_per_atom": 16.01, "magnetic_order": "none", "formation_energy_with_spin_orbit_eV_per_atom": -0.647, "band_gap_with_spin_orbit_eV": 0.0, "states_at_fermi_level_with_spin_orbit_per_eV_per_atom": 0.44, "dimensions_of_bonding": 3, "is_polar": false, "nearest_neighbours_Å": {"Ge–Ge": 2.52, "Ti–Ge": 2.58, "Ta–Ge": 2.66}, "neighbours": {"Ti": "6 Ge (2 at 2.58 and 4 at 2.70 Å), 4 Ta at 3.06 Å and 1 Ti at 3.28 Å", "Ta": "4 Ge at 2.66 Å, 8 Ti at 3.06 Å and 2 Ta at 3.46 Å", "Ge": "1 Ge at 2.52 Å, 6 Ti (2 at 2.58 and 4 at 2.70 Å) and 2 Ta at 2.66 Å"}, "lowest_mixture_of_other_formulas": [{"formula": "Ti3Ta3Ge4", "space_group": "Amm2", "share_of_atoms": 0.615, "formation_energy_eV_per_atom": -0.595, "structure_is_from": "Alexandria"}, {"formula": "Ti5Ge3", "space_group": "P6_3/mcm", "share_of_atoms": 0.246, "formation_energy_eV_per_atom": -0.75, "structure_is_from": "the Materials Project"}, {"formula": "Ti4TaGe4", "space_group": "P4_12_12", "share_of_atoms": 0.139, "formation_energy_eV_per_atom": -0.692, "structure_is_by_analogy": true}], "energy_above_that_mixture_meV_per_atom": -1}, "structure": {"cell": {"a": 6.8, "c": 3.463}, "sites": [["Ti", "4g", 0.1705, 0.6705, 0], ["Ta", "2b", 0, 0, 0.5], ["Ge", "4h", 0.3688, 0.8688, 0.5]], "relaxed_in": "r²SCAN", "before_relaxation": {"source": "a calculated one from the Open Quantum Materials Database", "space_group": "P4/mbm", "cell": {"a": 6.853, "c": 3.445}, "sites": [["Ti", "4g", 0.1697, 0.6697, 0], ["Ta", "2b", 0, 0, 0.5], ["Ge", "4h", 0.3681, 0.8681, 0.5]]}}, "notes_on_the_results": {"notes": ["The relaxed crystal is itself among the listed phases, one from OQMD.", "No lower state came from starting with parallel or opposed spins."]}, "run_times": {"relaxation_and_ground_state": ["The learned potential PET-MAD, first guess at the structure, which DFT may not use (10 atoms): 12 s on 4 vCPUs (Intel Xeon).", "r²SCAN single point, 11 runs: from 5 s (10 atoms, 192 k-points, light settings) to 48 s (10 atoms, 192 k-points, spin-polarised, light settings) on 4 vCPUs, summing to 3.8 min.", "r²SCAN relaxation (10 atoms, 224 k-points, 5 steps): 7 s on 16 vCPUs (Intel Xeon).", "r²SCAN relaxation (10 atoms, 500 k-points, 5 steps): 31 s on 4 vCPUs (Intel Xeon Platinum 8259CL).", "r²SCAN single point with band energies (10 atoms, 256 k-points, bands at 158 k-points): 17 s on 4 vCPUs (AMD EPYC 9R45).", "r²SCAN single point with density of states (10 atoms, 108 k-points, 864-point k-mesh for the density of states): 11 s on 4 vCPUs (Intel Xeon 6975P-C).", "r²SCAN+SOC single point with density of states (10 atoms, 108 k-points, 864-point k-mesh for the density of states): 97 s on 4 vCPUs (Intel Xeon Platinum 8375C).", "Together these used 28 vCPU-minutes."]}}